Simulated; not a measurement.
{"formula": "YAg5Zn2", "space_group": "Immm", "property": "Bader charges", "method": {"name": "r²SCAN, with Bader's analysis of the density", "program": "our DFT code", "known_error": "In our tests on over 100 crystals, our DFT code's and VASP's mean charges of an element differed by 0.01 e in the median, and by about 0.3 e at most, in perchlorates, where our DFT code's match a calculation with all the electrons."}, "notes": ["Sites are numbered by element in the order of the structure's list, and are given only where an element's atoms differ by 0.05 e or more.", "A Bader charge is not an oxidation state: in a salt it's usually smaller, and in an alloy it also counts how the atoms share the space.", "Our own script averages the atoms' charges, and gives any maximum of the density on a bond between two like atoms of a non-metal or metalloid to those atoms.", "Electrons between the atoms, as in an electride, count as an atom's unless the density has a maximum there."], "values": {"mean_charges_e": {"Y": 1.71, "Ag": -0.31, "Zn": -0.09}, "charges_of_unlike_sites_e": {"Ag1": -0.13, "Ag2": -0.35}, "mean_basin_volumes_Å3": {"Y": 17.5, "Ag": 20.1, "Zn": 15.9}}, "structure": {"cell": {"a": 3.794, "b": 7.827, "c": 10.083}, "sites": [["Y", "2a", 0, 0, 0], ["Ag", "2d", 0.5, 0, 0.5], ["Ag", "8l", 0, 0.1968, 0.3574], ["Zn", "4j", 0.5, 0, 0.2372]], "relaxed_in": "r²SCAN", "starting_structure": "a calculated one from the Alexandria database"}, "ground_state": {"method": "r²SCAN", "program": "our DFT code", "energy_above_hull_meV_per_atom": 81, "magnetic_order": "none"}, "run_times": {"this_property": ["Our DFT code, r²SCAN single point with Bader charges (8 atoms, 576 k-points): 30 s on 4 vCPUs (AMD EPYC)."]}}